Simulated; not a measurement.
{"formula": "Y6Co2Zn", "space_group": "Immm", "property": "electric field gradients and quadrupole couplings", "method": {"name": "r²SCAN", "program": "dft", "known_error": "In our tests on 74 crystals, none a known magnet or with a U, 83 quadrupole couplings lay typically 10% from the measured ones, but small ones can be far off, and in four salts with nearly degenerate d orbitals Fe's Mössbauer splittings were mostly 1.6 to 3 times too large."}, "notes": ["The gradients are for atoms at rest. Vzz is the tensor's principal value of largest size. A coupling is the size of eQVzz/h, for the isotope's tabulated quadrupole moment Q (Stone, IAEA, INDC(NDS)-0833, 2021). A site's number counts its element's sites in the structure's order.", "The gradients are those of the magnetic state, whose order, uneven filling of the orbitals or slight distortion can give a site a gradient or an asymmetry that the structure's symmetry forbids. Where it makes a site's atoms differ, the largest is given. An NQR line leaves out the hyperfine field of that order, which would split it.", "The remaining notes are on the crystal's structure and ground state.", "r²SCAN puts the magnetic metals Cr, Fe and Co too low in energy beside many of their compounds, so one that has been made can seem unstable, most of all where that element is among its competing phases.", "r²SCAN can give a metal moments that are too large, or that the real one lacks, and can choose the wrong order."], "caution": "Some of these results are doubtful; see the notes after them.", "structure": {"cell": {"a": 9.391, "b": 9.601, "c": 9.925}, "sites": [["Y", "8l", 0, 0.2986, 0.2279], ["Y", "8m", 0.2019, 0, 0.1802], ["Y", "8n", 0.285, 0.3177, 0], ["Co", "4g", 0, 0.1184, 0], ["Co", "4i", 0, 0, 0.3911], ["Zn", "2b", 0, 0.5, 0.5], ["Zn", "2d", 0.5, 0, 0.5]], "relaxed_in": "r²SCAN", "starting_structure": "a calculated one from the Open Quantum Materials Database"}, "values": {"sites": {"Y1": {"Vzz_1e21_V_per_m2": 5.84, "asymmetry": 0.45}, "Y2": {"Vzz_1e21_V_per_m2": -2.42, "asymmetry": 0.62}, "Y3": {"Vzz_1e21_V_per_m2": -6.05, "asymmetry": 0.05}, "Co1": {"Vzz_1e21_V_per_m2": -1.45, "asymmetry": 0.24, "Vzz_axis": "along a", "isotope": "59Co", "quadrupole_coupling_size_MHz": 14.7, "highest_NQR_line_MHz": 3.14}, "Co2": {"Vzz_1e21_V_per_m2": 6.4, "asymmetry": 0.45, "Vzz_axis": "along c (towards a neighbouring Co)", "isotope": "59Co", "quadrupole_coupling_size_MHz": 65.0, "highest_NQR_line_MHz": 13.6}, "Zn1": {"Vzz_1e21_V_per_m2": -1.17, "asymmetry": 0.31, "isotope": "67Zn", "quadrupole_coupling_size_MHz": 3.45, "highest_NQR_line_MHz": 1.02}, "Zn2": {"Vzz_1e21_V_per_m2": -2.3, "asymmetry": 0.61, "isotope": "67Zn", "quadrupole_coupling_size_MHz": 6.79, "highest_NQR_line_MHz": 1.92}}}, "ground_state": {"method": "r²SCAN", "program": "dft", "energy_above_hull_meV_per_atom": 20, "magnetic_order": "antiferromagnetic", "kind_of_order_is_decided_in_this_method": false}, "notes_on_the_results": {"notes": ["At Co1, a coarser mesh of k-points changes the gradient by 5%.", "By Löwdin's projections, Co1's d orbitals hold 7.92 electrons, and dxy + dx²−y² − (dxz + dyz)/2 − dz² is −0.02, with z along the axis of Vzz; Co2's d orbitals hold 7.92 electrons, and dxy + dx²−y² − (dxz + dyz)/2 − dz² is +0.17, with z along the axis of Vzz. These counts move charge from anions to cations, so they compare only between sites with like neighbours, and to about 0.03 electron. A positive imbalance makes Vzz more positive, but uneven p orbitals, which aren't counted, often outweigh it.", "At Y1, Y2, Y3, Zn1 and Zn2, a coarser mesh of k-points may change the gradient by up to a quarter, or by 0.04 × 10²¹ V/m² where it is small.", "The remaining notes are on the crystal's structure and ground state.", "The magnetic order is undecided, since the lowest states are too close to rank with confidence."]}, "run_times": {"this_property": ["r²SCAN single point with electric field gradients, 2 runs (36 atoms, spin-polarised): 2.7 min (54 k-points) and 4.9 min (108 k-points) on 16 vCPUs (AMD EPYC).", "r²SCAN single point (36 atoms, 108 k-points, spin-polarised): 6.5 min on 16 vCPUs (AMD EPYC).", "Together these used 3.7 vCPU-hours."]}}